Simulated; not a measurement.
{"formula": "Y4Cu2ZnAl", "space_group": "R-3m", "property": "plasma frequency and Fermi velocity", "method": {"name": "r²SCAN", "program": "The DFT code and BoltzTraP2 26.3.1", "known_error": "In our tests on 28 metals, its plasma frequencies missed the measured ones by 13% in the median and were mostly too high, most of all in the magnets Fe and FeSn, at 1.7 and 2.6 times the measured."}, "notes": ["BoltzTraP2 interpolated the bands from 826 irreducible k-points. The sums over the Fermi surface are at 300 K, without spin–orbit coupling. The plasma frequency is Drude's, unscreened. All electrons are taken to have one mean free path λ, which isn't calculated. Correlations that make electrons heavier are left out."], "structure": {"cell": {"a": 5.009, "c": 24.477}, "sites": [["Y", "6c", 0, 0, 0.1228], ["Y", "6c", 0, 0, 0.3729], ["Cu", "6c", 0, 0, 0.2466], ["Zn", "3a", 0, 0, 0], ["Al", "3b", 0, 0, 0.5]], "relaxed_in": "r²SCAN", "starting_structure": "a calculated one from the Alexandria database"}, "values": {"plasma_frequency_eV": 3.22, "rms_fermi_velocity_1e5_m_per_s": 3.73, "resistivity_times_mean_free_path_1e-16_ohm_m2": 18.8, "lowest_plasma_frequency_eV": 3.2, "highest_plasma_frequency_eV": 3.26, "resistivity_times_mean_free_path_along_best_axis_1e-16_ohm_m2": 18.7, "resistivity_times_mean_free_path_along_worst_axis_1e-16_ohm_m2": 18.9}, "ground_state": {"method": "r²SCAN", "program": "dft", "energy_above_hull_meV_per_atom": 48, "magnetic_order": "none"}, "notes_on_the_results": {"notes": ["The plasma frequency is 3.20 eV in the ab plane and 3.26 along c, with a root mean square of 3.22. On their own k-mesh, these sums have 0.63 states per eV and atom at the Fermi level.", "The resistivity times λ is 18.7 × 10⁻¹⁶ Ω m² in the ab plane and 18.9 along c, with a harmonic mean of 18.8."]}, "run_times": {"this_property": ["r²SCAN single point with band energies (8 atoms, 256 k-points, bands at 58 k-points): 13 s on 4 vCPUs (AMD EPYC).", "r²SCAN single point with band energies, 6 runs (8 atoms, 256 k-points): from 8 s (bands at 132 k-points) to 16 s (bands at 826 k-points) on 16 vCPUs, summing to 63 s.", "BoltzTraP2, band interpolation and Boltzmann transport, 4 runs (8 atoms, 7 bands): from 3 s (58 irreducible k-points) to 6 s (826 irreducible k-points) on 4 vCPUs (AMD EPYC), summing to 16 s.", "Together these used 19 vCPU-minutes."]}}